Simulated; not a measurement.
{"formula": "LiGaSiO4", "space_group": "Pna2_1", "property": "orbital make-up of the electronic states", "method": {"name": "r²SCAN, with Löwdin's projections of the states", "program": "our DFT code", "known_error": "In our tests on 61 crystals, our DFT code and VASP agreed within 0.05 eV on a centre and 1 point on a share nine times in ten, but another choice of orbitals often changes a share by 10 to 60% of itself, and typically moves a centre by 0.1 eV, or by 0.3 for an early metal's d and 0.7 for a metal's p."}, "notes": ["Our DFT code projects the states on free atoms' orbitals, made orthogonal by Löwdin's method, and our own script averages over energy, so counts and shares are approximate.", "A shell's centre is the mean energy of the middle 80% of its filled states, over all its element's atoms, and its marks are the means around their 10% and 90% points. Its count includes its share of the bonds, so a formally empty shell has one too.", "What a shell has below the lowest energy that is counted, as in the 2s bands of N, O and F, is left out, so its count can be short.", "Energies are from the valence-band top, and states are counted down to −12 eV, or −17 for Ga 4s. A shell may have gaps between its marks, so its centre is a mean and needn't be a level. Weight in a distant band can pull a mark far out, and the centre too.", "The shares of the highest filled and the lowest empty state are means over any states that are degenerate with them. Those within 0.3 eV can differ, since a flatter band nearby can outweigh that state.", "The remaining notes are on the crystal's structure and ground state.", "The gap in r²SCAN is typically 20 to 30% too narrow, by our tests."], "caution": "Some of these results are doubtful; see the notes after them.", "values": {"filled_shells": {"Ga 4s": {"electrons_per_atom": 0.5, "centre_eV": -5.68, "lower_mark_eV": -6.7, "upper_mark_eV": -3.3}, "Ga 4p": {"electrons_per_atom": 0.8, "centre_eV": -3.35, "lower_mark_eV": -5.2, "upper_mark_eV": -1.5}, "Si 3p": {"electrons_per_atom": 0.9, "centre_eV": -3.53, "lower_mark_eV": -5.2, "upper_mark_eV": -1.8}, "O 2p": {"electrons_per_atom": 5.1, "centre_eV": -2.05, "lower_mark_eV": -5.0, "upper_mark_eV": -0.2}}, "shares_within_0.3_eV_of_the_valence_band_top_percent": {"O 2p": 98, "the rest": 2}, "shares_within_0.3_eV_of_the_conduction_band_bottom_percent": {"Ga 4s": 23, "O 2p": 8, "Ga 4p": 2, "Si 3p": 1, "the rest": 67}, "shares_of_the_highest_filled_state_percent": {"O 2p": 98, "the rest": 1}, "shares_of_the_lowest_empty_state_percent": {"Ga 4s": 22, "O 2p": 6, "the rest": 71}}, "structure": {"cell": {"a": 10.106, "b": 6.632, "c": 4.965}, "sites": [["Li", "4a", 0.1486, 0.0096, 0], ["Ga", "4a", 0.1702, 0.5103, 0.0036], ["Si", "4a", 0.0925, 0.2701, 0.5047], ["O", "4a", 0.0651, 0.7333, 0.9389], ["O", "4a", 0.1194, 0.2796, 0.8285], ["O", "4a", 0.1592, 0.0627, 0.3914], ["O", "4a", 0.1682, 0.4613, 0.3678]], "relaxed_in": "r²SCAN", "starting_structure": "a calculated one from the Materials Cloud three-dimensional crystals database, as copied in the data set Massive Atomic Diversity"}, "ground_state": {"method": "r²SCAN", "program": "our DFT code", "energy_above_hull_meV_per_atom": 25, "magnetic_order": "none"}, "notes_on_the_results": {"notes": ["The rest of the states lies in shells that aren't named, such as most elements' outer s, or in no orbital, as between the atoms. At the conduction-band bottom it is so large that the named shells are a poor description. Most metals' empty p shells aren't projected on, so their neighbours' counts and shares take in part of that weight.", "The remaining notes are on the crystal's structure and ground state.", "The crystal lies 25 meV per atom above another structure of this formula, a measured one (COD 8104244) in space group R3."]}, "run_times": {"this_property": ["Our DFT code, r²SCAN single point with density of states (28 atoms, 60 k-points, 594-point k-mesh for the density of states): 72 s on 16 vCPUs (AMD EPYC)."]}}